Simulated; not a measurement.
{"series": "Ions by the loss of OMe from SiI(OMe)ₙ, in the gas", "what_changes": "the number of OMe ligands, n", "about": "These values are gathered from the members' own records, and the series may have further members that aren't given here. A pair of members is compared in the methods that have both. The methods disagree on it if two put it in opposite orders, each by more than any stated margin, and it's otherwise too close to tell if one is within that margin. Signs are counted likewise. A percentage is null where the mean size is within the margin. Agreement between methods doesn't show that they're right.", "quantities": [{"quantity": "the threshold at 0 K of dissociative attachment, with the electron on what is lost, in eV", "methods_and_checks": ["A threshold is the least energy that an electron has to bring for the parts at rest, with no barrier or resonance calculated, and a negative one means that the step gives out energy. Single points in PySCF, in a triple-zeta basis with diffuse functions (quadruple zeta for CCSD(T)), on ωB97X-D3(BJ) structures, with a shared spin–orbit shift and, unless the value is vertical, zero-point energy. A member may never have been made. Each ion has the lowest form that any start reached. Other isomers weren't searched for, and may lie lower. Thresholds of attachment aren't checked against measurements."], "members": [{"member": "e⁻ + SiI(OMe) → SiI + OCH3⁻", "ωB97M-V": 3.24, "PBE0-D3(BJ)": 3.05, "r²SCAN-D4": 3.02, "B2GP-PLYP-D3(BJ)": 3.16, "CCSD(T)": 3.13}, {"member": "e⁻ + SiI(OMe)2 → SiI(OMe) + OCH3⁻", "ωB97M-V": 1.29, "PBE0-D3(BJ)": 1.51, "r²SCAN-D4": 1.6, "B2GP-PLYP-D3(BJ)": 1.48, "CCSD(T)": 1.42}, {"member": "e⁻ + SiI(OMe)3 → SiI(OMe)2 + OCH3⁻", "ωB97M-V": 3.66, "PBE0-D3(BJ)": 3.42, "r²SCAN-D4": 3.35, "B2GP-PLYP-D3(BJ)": 3.59, "CCSD(T)": 3.65}], "agreement": {"margin": 0.05, "all methods": {"on_each_member's_sign": {"agree": 3, "disagree": 0}, "on_each_pair's_order": {"agree": 3, "disagree": 0}}, "PBE0-D3(BJ) against ωB97M-V": {"on_each_member's_sign": {"agree": 3, "disagree": 0}, "on_each_pair's_order": {"agree": 3, "disagree": 0}, "mean_difference": -0.07, "mean_absolute_difference_as_percent_of_the_mean_size": 7.9, "mean_absolute_difference_in_changes_between_members_as_percent_of_their_mean_size": 19.4}, "r²SCAN-D4 against ωB97M-V": {"on_each_member's_sign": {"agree": 3, "disagree": 0}, "on_each_pair's_order": {"agree": 3, "disagree": 0}, "mean_difference": -0.0733, "mean_absolute_difference_as_percent_of_the_mean_size": 10.3, "mean_absolute_difference_in_changes_between_members_as_percent_of_their_mean_size": 26.2}, "B2GP-PLYP-D3(BJ) against ωB97M-V": {"on_each_member's_sign": {"agree": 3, "disagree": 0}, "on_each_pair's_order": {"agree": 3, "disagree": 0}, "mean_difference": 0.0133, "mean_absolute_difference_as_percent_of_the_mean_size": 4.2, "mean_absolute_difference_in_changes_between_members_as_percent_of_their_mean_size": 11.4}, "CCSD(T) against ωB97M-V": {"on_each_member's_sign": {"agree": 3, "disagree": 0}, "on_each_pair's_order": {"agree": 3, "disagree": 0}, "mean_difference": 0.00333, "mean_absolute_difference_as_percent_of_the_mean_size": 3.1, "mean_absolute_difference_in_changes_between_members_as_percent_of_their_mean_size": 10.1}}}, {"quantity": "the threshold at 0 K of dissociative ionisation, in eV", "methods_and_checks": ["A threshold is the least energy that an electron has to bring for the parts at rest, with no barrier or resonance calculated, and a negative one means that the step gives out energy. Single points in PySCF, in a triple-zeta basis with diffuse functions (quadruple zeta for CCSD(T)), on ωB97X-D3(BJ) structures, with a shared spin–orbit shift and, unless the value is vertical, zero-point energy. A member may never have been made. Each ion has the lowest form that any start reached. Other isomers weren't searched for, and may lie lower. The check that follows covers only the members that are marked as within it. On 16 measured thresholds of dissociative ionisation (of halomethanes, three hydrides and three carbonyls), ωB97M-V is off by a mean of 0.25 eV (2.1%), which passes the limit of 3% that was set beforehand, as do its trends."], "members": [{"member": "e⁻ + SiI(OMe) → SiI⁺ + OCH3 + 2 e⁻", "ωB97M-V": 11.79, "PBE0-D3(BJ)": 11.76, "r²SCAN-D4": 11.76, "B2GP-PLYP-D3(BJ)": 11.82, "CCSD(T)": 11.86}, {"member": "e⁻ + SiI(OMe)2 → SiI(OMe)⁺ + OCH3 + 2 e⁻", "ωB97M-V": 11.49, "PBE0-D3(BJ)": 11.45, "r²SCAN-D4": 11.43, "B2GP-PLYP-D3(BJ)": 11.55, "CCSD(T)": 11.65}, {"member": "e⁻ + SiI(OMe)3 → SiI(OMe)2⁺ + OCH3 + 2 e⁻", "ωB97M-V": 11.57, "PBE0-D3(BJ)": 11.43, "r²SCAN-D4": 11.4, "B2GP-PLYP-D3(BJ)": 11.54, "CCSD(T)": 11.68}], "agreement": {"margin": 0.05, "all methods": {"on_each_member's_sign": {"agree": 3, "disagree": 0}, "on_each_pair's_order": {"agree": 2, "disagree": 0, "too_close_to_tell": 1}}, "PBE0-D3(BJ) against ωB97M-V": {"on_each_member's_sign": {"agree": 3, "disagree": 0}, "on_each_pair's_order": {"agree": 2, "disagree": 0, "too_close_to_tell": 1}, "mean_difference": -0.07, "mean_absolute_difference_as_percent_of_the_mean_size": 0.6, "mean_absolute_difference_in_changes_between_members_as_percent_of_their_mean_size": 36.7}, "r²SCAN-D4 against ωB97M-V": {"on_each_member's_sign": {"agree": 3, "disagree": 0}, "on_each_pair's_order": {"agree": 2, "disagree": 0, "too_close_to_tell": 1}, "mean_difference": -0.0867, "mean_absolute_difference_as_percent_of_the_mean_size": 0.7, "mean_absolute_difference_in_changes_between_members_as_percent_of_their_mean_size": 46.7}, "B2GP-PLYP-D3(BJ) against ωB97M-V": {"on_each_member's_sign": {"agree": 3, "disagree": 0}, "on_each_pair's_order": {"agree": 2, "disagree": 0, "too_close_to_tell": 1}, "mean_difference": 0.02, "mean_absolute_difference_as_percent_of_the_mean_size": 0.3, "mean_absolute_difference_in_changes_between_members_as_percent_of_their_mean_size": 30.0}, "CCSD(T) against ωB97M-V": {"on_each_member's_sign": {"agree": 3, "disagree": 0}, "on_each_pair's_order": {"agree": 2, "disagree": 0, "too_close_to_tell": 1}, "mean_difference": 0.113, "mean_absolute_difference_as_percent_of_the_mean_size": 1.0, "mean_absolute_difference_in_changes_between_members_as_percent_of_their_mean_size": 30.0}}}, {"quantity": "the threshold at 0 K of dissociative attachment, with the electron on what remains, in eV", "methods_and_checks": ["A threshold is the least energy that an electron has to bring for the parts at rest, with no barrier or resonance calculated, and a negative one means that the step gives out energy. Single points in PySCF, in a triple-zeta basis with diffuse functions (quadruple zeta for CCSD(T)), on ωB97X-D3(BJ) structures, with a shared spin–orbit shift and, unless the value is vertical, zero-point energy. A member may never have been made. Each ion has the lowest form that any start reached. Other isomers weren't searched for, and may lie lower. Thresholds of attachment aren't checked against measurements."], "members": [{"member": "e⁻ + SiI(OMe) → SiI⁻ + OCH3", "ωB97M-V": 3.29, "PBE0-D3(BJ)": 2.86, "r²SCAN-D4": 2.78, "B2GP-PLYP-D3(BJ)": 3.22, "CCSD(T)": 3.16}, {"member": "e⁻ + SiI(OMe)2 → SiI(OMe)⁻ + OCH3", "ωB97M-V": 2.02, "PBE0-D3(BJ)": 1.96, "r²SCAN-D4": 2.02, "B2GP-PLYP-D3(BJ)": 2.2, "CCSD(T)": 2.14}, {"member": "e⁻ + SiI(OMe)3 → SiI(OMe)2⁻ + OCH3", "ωB97M-V": 2.62, "PBE0-D3(BJ)": 2.56, "r²SCAN-D4": 2.59, "B2GP-PLYP-D3(BJ)": 2.81, "CCSD(T)": 2.8}], "agreement": {"margin": 0.05, "all methods": {"on_each_member's_sign": {"agree": 3, "disagree": 0}, "on_each_pair's_order": {"agree": 3, "disagree": 0}}, "PBE0-D3(BJ) against ωB97M-V": {"on_each_member's_sign": {"agree": 3, "disagree": 0}, "on_each_pair's_order": {"agree": 3, "disagree": 0}, "mean_difference": -0.183, "mean_absolute_difference_as_percent_of_the_mean_size": 6.9, "mean_absolute_difference_in_changes_between_members_as_percent_of_their_mean_size": 29.1}, "r²SCAN-D4 against ωB97M-V": {"on_each_member's_sign": {"agree": 3, "disagree": 0}, "on_each_pair's_order": {"agree": 3, "disagree": 0}, "mean_difference": -0.18, "mean_absolute_difference_as_percent_of_the_mean_size": 6.8, "mean_absolute_difference_in_changes_between_members_as_percent_of_their_mean_size": 40.2}, "B2GP-PLYP-D3(BJ) against ωB97M-V": {"on_each_member's_sign": {"agree": 3, "disagree": 0}, "on_each_pair's_order": {"agree": 3, "disagree": 0}, "mean_difference": 0.1, "mean_absolute_difference_as_percent_of_the_mean_size": 5.5, "mean_absolute_difference_in_changes_between_members_as_percent_of_their_mean_size": 20.5}, "CCSD(T) against ωB97M-V": {"on_each_member's_sign": {"agree": 3, "disagree": 0}, "on_each_pair's_order": {"agree": 3, "disagree": 0}, "mean_difference": 0.0567, "mean_absolute_difference_as_percent_of_the_mean_size": 5.4, "mean_absolute_difference_in_changes_between_members_as_percent_of_their_mean_size": 24.4}}}]}